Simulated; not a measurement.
{"property": "hyperfine couplings of a paramagnetic defect, as ESR and ENDOR would see them", "host": "Hf₀.₅Zr₀.₅O₂ in hafnia's polar orthorhombic form, with Hf and Zr in alternate (001) planes", "formula": "HfZrO4", "defect": "Ga on a site of Hf next to Ga on a site of Hf", "symbol": "Ga_Hf–Ga_Hf", "charge": -1, "spin_S": "1/2", "method": "Every coupling is calculated by DFT, and not measured, in the plane-wave PAW program VASP 6.6.1 (a patched build), with the tensors as in Szász, Hornos, Marsman and Gali (Phys. Rev. B 88, 075202). Each is under its method's name: the screened hybrid HSE06; DD-PBE0, an unscreened hybrid with a share of 1/ε∞ = 0.205 of exact exchange (with ε∞ from r²SCAN in our DFT code); the meta-GGA r²SCAN; or the GGA PBEsol. With less exact exchange a trapped carrier tends to spread further. The cell has 144 sites, on r²SCAN's lattice from our DFT code, with the Γ point alone, a cutoff of 405 eV and the PAW files Ga_d_GW, Hf_sv, O and Zr_sv_GW. The starting structure and the spin came from an earlier search over sites, shapes and spins, in r²SCAN and HSE06 in our DFT code. HSE06 relaxed it at that spin, aiming at forces under 0.05 eV/Å. Each method was then made self-consistent at that one structure and spin, from HSE06's orbitals. The contact term includes VASP's perturbative term for the core's polarisation at O, which VASP finds with a GGA's potential in every method. It leaves out the frozen core's polarisation at Ga, Hf and Zr. No quadrupole coupling is given for Hf, as the field gradient there depends too much on the PAW file or on spin–orbit coupling. The calculation is scalar-relativistic, with no spin–orbit coupling, and so has no g shift and no orbital term. It has no vibrations either. Nuclear spins, moments and abundances are from EasySpin's table, after Stone (IAEA INDC(NDS)-0658 and 0650).", "lab_check": "For nuclei other than transition-metal guests' own, the method passed its check against 73 measured couplings of 45 centres: HSE06's median error in a coupling's size was 7%, with 65 within 30%. DD-PBE0's was 7%, r²SCAN's 10% and PBEsol's 19%. HSE06's median error in 16 measured quadrupole couplings' sizes was 8%, and 58 of 71 centres had the point group of their source's model. Signs weren't checked, and many of the measured values were read from abstracts or from others' tables. Another 8 measured centres have no finished calculation.", "known_error": "In tests in HSE06 on a few centres, the largest coupling of the atom with the most spin changed by up to 7% in a cell twice as large (5 centres, in SiC, AlN, Si₃N₄ and HfO₂), by up to 3% with a higher cutoff and finer grids (9 centres), and by under 1% when relaxed further (10). In the first two of those tests, weaker couplings changed by up to 11% and 6%. All of those were at the Γ point. For five more centres in smaller cells of InGaZnO₄, In₂O₃ and ZnO, three of them at a mean-value point, the higher cutoff and finer grids changed none by over 4%. In narrower gaps the spin reaches further, and the errors are larger: for Se⁺ in Si, in PBEsol, 512 sites on a mesh changed the nearest Si's coupling by about 20%, and a weaker one by over a factor of two. Each PAW file was tested on a few small radicals or free ions, against all-electron X2C in PySCF in the same functional, with the coupling's operator by our own code. Each isotope below has VASP's error in a for the worst test with s-like spin, and for the worst with pure p or d spin, whose a comes from polarisation alone, where there was such a test. Those errors are percentages of the all-electron HSE06 value, and a positive one lies on the side away from zero. With p or d spin, much of r²SCAN's and PBEsol's difference from HSE06 in a is this error in the core's treatment, so b and the atoms' spins compare the functionals more fairly. The field gradients weren't tested in that way. Quadrupole couplings of B, Zn, Ga, Ge and In may be somewhat off. Searching 61 defects again, with three times the random moves, found a lower state at 7 of their 183 stable charges (4%).", "definitions": "Couplings are for H = S·A·I, with the state's whole spin S, and include the sign of the isotope's magnetic moment. The isotropic part a is the contact term. The axial part b is half of the dipolar principal value of largest size, so an axial tensor has a + 2b along its axis and a − b across it. At g = 2, 28.0 MHz splits a line by 1 mT. Vzz is the electric field gradient's principal value of largest size, and η is |Vxx − Vyy|/|Vzz|. In the methods other than HSE06, b and Vzz are from the principal values whose axes lie nearest to HSE06's. An atom's spin is the net spin, in electrons, of all the space that is nearer to it than to any other atom, so a vacancy's is shared among its neighbours. The parts by angular momentum are those within its PAW sphere, which misses much of a diffuse orbital and can take in some of a neighbour's. Places are in Å from the defect's middle. They and the axes are in the Cartesian frame of the primitive cell below. A small v is a vacancy.", "notes": ["In the search this charge was never the lowest, at any Fermi level in the gap, so it would be seen only out of equilibrium, as after light or irradiation.", "A small a of Zr is rough, and wasn't used in finding the point group. The couplings were calculated with VASP's fine grid doubled. "], "structure_in_HSE06": {"in_words": "One Ga lies 0.30 Å from a 7-fold site of Hf, with 6 O at 1.90 to 2.16 Å. One Ga lies on a 7-fold site of Hf, with 5 O at 1.90 to 2.33 Å. Those two atoms are 3.98 Å apart.", "atoms_as_element_x_y_z_spin": ["Ga 1.44 -1.37 0.04 -0.01", "Ga -1.44 1.37 -0.04 0.00", "O 0.70 0.04 -1.00 0.71", "O -2.17 -0.16 -0.90 0.03", "O -2.71 2.39 0.99 0.00", "O -0.81 0.43 1.55 0.00", "O -0.02 -2.29 0.97 0.00", "O -0.45 2.46 -1.34 0.01", "O 1.84 -0.29 1.65 0.00", "O 2.59 -2.65 1.11 0.00", "O 2.26 -2.60 -1.40 0.00", "O 2.95 -0.19 -0.95 0.26", "O -0.06 2.82 1.15 0.00", "O -3.12 2.56 -1.56 0.00", "O -0.49 -2.47 -1.59 0.00"]}, "spin_on_all_atoms_by_element": {"HSE06": {"Ga": -0.01, "Hf": 0.0, "O": 1.03, "Zr": -0.01}, "DD-PBE0": {"Ga": -0.01, "Hf": 0.0, "O": 1.02, "Zr": -0.01}, "r²SCAN": {"Ga": -0.01, "Hf": 0.0, "O": 1.02, "Zr": -0.01}, "PBEsol": {"Ga": -0.01, "Hf": 0.0, "O": 1.01, "Zr": -0.01}}, "isotopes": {"⁶⁹Ga": {"I": "3/2", "γ/2π_MHz/T": 10.248, "Q_barn": 0.171, "natural_abundance_percent": 60.108, "tests_on_radicals": {"with s-like spin": {"all_electron_a_in_HSE06_MHz": 1783, "VASP's_error_percent": {"HSE06": -1, "r²SCAN": -3, "PBEsol": 0}}, "with pure p spin": {"all_electron_a_in_HSE06_MHz": -310, "VASP's_error_percent": {"HSE06": 22, "r²SCAN": 31, "PBEsol": 5}}, "VASP's_error_in_b_in_HSE06_percent": -2}}, "¹⁷O": {"I": "5/2", "γ/2π_MHz/T": -5.774, "Q_barn": -0.0256, "natural_abundance_percent": 0.038, "tests_on_radicals": {"with s-like spin": {"all_electron_a_in_HSE06_MHz": -275, "VASP's_error_percent": {"HSE06": 3, "r²SCAN": 15, "PBEsol": 6}}, "with pure p spin": {"all_electron_a_in_HSE06_MHz": -58.8, "VASP's_error_percent": {"HSE06": 5, "r²SCAN": 69, "PBEsol": 19}}, "VASP's_error_in_b_in_HSE06_percent": 2}}, "¹⁷⁷Hf": {"I": "7/2", "γ/2π_MHz/T": 1.728, "Q_barn": 3.37, "natural_abundance_percent": 18.6, "tests_on_radicals": {"with pure d spin": "none", "with s-like spin": {"all_electron_a_in_HSE06_MHz": 511, "VASP's_error_percent": {"HSE06": 10, "r²SCAN": 10, "PBEsol": 12}}, "VASP's_error_in_b_in_HSE06_percent": -7}}, "⁹¹Zr": {"I": "5/2", "γ/2π_MHz/T": -3.975, "Q_barn": -0.176, "natural_abundance_percent": 11.22, "tests_on_radicals": {"with pure d spin": {"all_electron_a_in_HSE06_MHz": 241, "VASP's_error_percent": {"HSE06": 16, "r²SCAN": 58}}, "with s-like spin": {"all_electron_a_in_HSE06_MHz": -255, "VASP's_error_percent": {"HSE06": -12, "r²SCAN": -9, "PBEsol": -10}}, "VASP's_error_in_b_in_HSE06_percent": 0}}}, "about_the_shells": "No symmetry was imposed on the runs. The approximate point group has those of the crystal's operations that keep the nearby atoms within 0.07 Å (0.2 Å in a flexible network, if its bonds match), and the main spins and their couplings within 15%, in HSE06 or on a mesh if one was run. Spins and tensors are averaged over it, since the supercell and its k-point often have less symmetry than the defect. Where they split like nuclei by more than that, the group found is too low. A shell is the nuclei of one element that lie about as far from the defect's middle and whose principal values match within about 5% of the largest, by symmetry or by chance. Its values are their mean, and its place, neighbours and axis are those of one of them. Only the defect's own atoms, those with the most spin and the most strongly coupled are given, and none that lies nearly as close to the defect's image in the next cell. The values are for one frozen structure, whose spin can be gathered on fewer atoms than ESR finds. A real centre that hops or tunnels between like distortions shows their average, and one on another of the host's sites may differ.", "approximate_point_group": "C1", "shells": [{"nucleus": "⁶⁹Ga", "count": 1, "role": "the defect's own", "place_Å": "1.44 -1.37 0.04", "from_the_nearest_atom_with_the_most_spin_Å": 1.9, "neighbours": "6 O at 1.90 to 2.16 Å", "spin_on_each_atom": {"HSE06": -0.011, "DD-PBE0": -0.01, "r²SCAN": -0.01, "PBEsol": -0.007}, "spin_in_its_sphere_in_HSE06": {"s": -0.007, "p": -0.008, "d": 0.001}, "isotropic_a_MHz": {"HSE06": -114, "DD-PBE0": -109, "r²SCAN": -107, "PBEsol": -91.3}, "axial_b_MHz": {"HSE06": 1.03, "DD-PBE0": 1.05, "r²SCAN": 0.79, "PBEsol": 0.97}, "principal_values_in_HSE06_MHz": [-116, -114, -112], "quadrupole_coupling_eQVzz/h_MHz": {"HSE06": -19.0, "DD-PBE0": -19.2, "r²SCAN": -19.3, "PBEsol": -20.1}, "η_in_HSE06": 0.7}, {"nucleus": "⁶⁹Ga", "count": 1, "role": "the defect's own", "place_Å": "-1.44 1.37 -0.04", "from_the_nearest_atom_with_the_most_spin_Å": 2.7, "neighbours": "4 O at 1.90 to 1.97 Å", "spin_on_each_atom": {"HSE06": -0.001, "DD-PBE0": -0.001, "r²SCAN": -0.002, "PBEsol": -0.001}, "spin_in_its_sphere_in_HSE06": {"s": -0.001, "p": -0.002}, "isotropic_a_MHz": {"HSE06": -19.3, "DD-PBE0": -18.7, "r²SCAN": -19.7, "PBEsol": -15.0}, "axial_b_MHz": {"HSE06": 0.47, "DD-PBE0": 0.46, "r²SCAN": 0.38, "PBEsol": 0.41}, "principal_values_in_HSE06_MHz": [-19.9, -19.7, -18.4], "axis_of_b_in_HSE06": "0.94 -0.27 -0.19", "quadrupole_coupling_eQVzz/h_MHz": {"HSE06": 23.5, "DD-PBE0": 23.4, "r²SCAN": 23.0, "PBEsol": 22.4}, "η_in_HSE06": 0.24}, {"nucleus": "¹⁷O", "count": 1, "role": "the one with the most spin in HSE06", "place_Å": "0.70 0.04 -1.00", "neighbours": "1 Ga at 1.90 Å and 1 Zr at 2.19 Å", "spin_on_each_atom": {"HSE06": 0.71, "DD-PBE0": 0.69, "r²SCAN": 0.659, "PBEsol": 0.577}, "spin_in_its_sphere_in_HSE06": {"s": 0.011, "p": 0.591}, "isotropic_a_MHz": {"HSE06": -46.3, "DD-PBE0": -41.6, "r²SCAN": -85.4, "PBEsol": -26.8}, "core's_part_of_a_in_HSE06_MHz": 95.4, "axial_b_MHz": {"HSE06": -110, "DD-PBE0": -108, "r²SCAN": -103, "PBEsol": -88.0}, "principal_values_in_HSE06_MHz": [-267, 64.6, 63.7], "axis_of_b_in_HSE06": "1.00 0.08 -0.02", "quadrupole_coupling_eQVzz/h_MHz": {"HSE06": -11.4, "DD-PBE0": -11.0, "r²SCAN": -10.2, "PBEsol": -8.38}, "η_in_HSE06": 0.67}, {"nucleus": "¹⁷O", "count": 1, "place_Å": "2.95 -0.19 -0.95", "from_the_nearest_atom_with_the_most_spin_Å": 2.27, "neighbours": "1 Hf at 2.04 Å, 1 Ga at 2.16 Å, 1 Zr at 2.16 Å and 1 O at 2.27 Å", "spin_on_each_atom": {"HSE06": 0.257, "DD-PBE0": 0.268, "r²SCAN": 0.276, "PBEsol": 0.298}, "spin_in_its_sphere_in_HSE06": {"s": 0.01, "p": 0.224}, "isotropic_a_MHz": {"HSE06": -65.7, "DD-PBE0": -62.7, "r²SCAN": -74.8, "PBEsol": -48.4}, "core's_part_of_a_in_HSE06_MHz": 36.4, "axial_b_MHz": {"HSE06": -42.8, "DD-PBE0": -44.2, "r²SCAN": -45.3, "PBEsol": -46.7}, "principal_values_in_HSE06_MHz": [-151, -23.5, -22.3], "axis_of_b_in_HSE06": "0.98 -0.19 0.08", "quadrupole_coupling_eQVzz/h_MHz": {"HSE06": -3.38, "DD-PBE0": -3.56, "r²SCAN": -3.61, "PBEsol": -3.98}, "η_in_HSE06": 0.34}, {"nucleus": "¹⁷O", "count": 1, "place_Å": "-2.17 -0.16 -0.90", "from_the_nearest_atom_with_the_most_spin_Å": 2.88, "neighbours": "1 Ga at 1.90 Å, 1 Zr at 2.16 Å and 1 Hf at 2.23 Å", "spin_on_each_atom": {"HSE06": 0.026, "DD-PBE0": 0.028, "r²SCAN": 0.035, "PBEsol": 0.045}, "spin_in_its_sphere_in_HSE06": {"s": 0.001, "p": 0.024}, "isotropic_a_MHz": {"HSE06": -5.24, "DD-PBE0": -4.94, "r²SCAN": -7.1, "PBEsol": -4.16}, "core's_part_of_a_in_HSE06_MHz": 3.97, "axial_b_MHz": {"HSE06": -4.94, "DD-PBE0": -5.15, "r²SCAN": -6.22, "PBEsol": -7.28}, "principal_values_in_HSE06_MHz": [-15.1, -0.39, -0.21], "axis_of_b_in_HSE06": "1.00 0.01 0.05", "quadrupole_coupling_eQVzz/h_MHz": {"HSE06": -4.07, "DD-PBE0": -4.04, "r²SCAN": -3.85, "PBEsol": -3.79}, "η_in_HSE06": 0.68}, {"nucleus": "¹⁷O", "count": 1, "place_Å": "5.61 0.38 -0.93", "from_the_nearest_atom_with_the_most_spin_Å": 4.92, "neighbours": "2 Hf at 2.04 to 2.14 Å and 1 Zr at 2.15 Å", "spin_on_each_atom": {"HSE06": 0.016, "DD-PBE0": 0.018, "r²SCAN": 0.025, "PBEsol": 0.037}, "spin_in_its_sphere_in_HSE06": {"p": 0.014}, "isotropic_a_MHz": {"HSE06": -3.25, "DD-PBE0": -3.3, "r²SCAN": -5.18, "PBEsol": -3.35}, "core's_part_of_a_in_HSE06_MHz": 2.31, "axial_b_MHz": {"HSE06": -2.83, "DD-PBE0": -3.15, "r²SCAN": -4.21, "PBEsol": -5.97}, "principal_values_in_HSE06_MHz": [-8.91, -0.48, -0.36], "axis_of_b_in_HSE06": "0.86 0.47 0.18", "quadrupole_coupling_eQVzz/h_MHz": {"HSE06": 1.44, "DD-PBE0": 1.35, "r²SCAN": 1.13, "PBEsol": 0.85}, "η_in_HSE06": 0.49}, {"nucleus": "¹⁷⁷Hf", "count": 1, "place_Å": "3.91 1.44 -0.17", "from_the_nearest_atom_with_the_most_spin_Å": 3.6, "neighbours": "7 O at 2.04 to 2.31 Å", "spin_on_each_atom": {"HSE06": 0.0, "DD-PBE0": 0.0, "r²SCAN": 0.0, "PBEsol": 0.001}, "isotropic_a_MHz": {"HSE06": -7.31, "DD-PBE0": -7.39, "r²SCAN": -9.15, "PBEsol": -9.16}, "axial_b_MHz": {"HSE06": 0.59, "DD-PBE0": 0.61, "r²SCAN": 0.56, "PBEsol": 0.59}, "principal_values_in_HSE06_MHz": [-7.92, -7.87, -6.14], "axis_of_b_in_HSE06": "-0.20 0.93 0.29"}, {"nucleus": "⁹¹Zr", "count": 1, "place_Å": "0.96 1.37 -2.72", "from_the_nearest_atom_with_the_most_spin_Å": 2.19, "neighbours": "7 O at 2.03 to 2.29 Å", "spin_on_each_atom": {"HSE06": -0.009, "DD-PBE0": -0.008, "r²SCAN": -0.009, "PBEsol": -0.007}, "spin_in_its_sphere_in_HSE06": {"s": -0.001, "d": -0.007}, "isotropic_a_MHz": {"HSE06": 7.18, "DD-PBE0": 6.01, "r²SCAN": 5.55, "PBEsol": 4.29}, "axial_b_MHz": {"HSE06": -0.45, "DD-PBE0": -0.46, "r²SCAN": -0.47, "PBEsol": -0.53}, "principal_values_in_HSE06_MHz": [7.9, 7.36, 6.27], "axis_of_b_in_HSE06": "0.44 -0.44 0.78", "quadrupole_coupling_eQVzz/h_MHz": {"HSE06": 28.7, "DD-PBE0": 28.5, "r²SCAN": 27.6, "PBEsol": 27.1}, "η_in_HSE06": 0.93}], "agreement_between_methods": {"about": "Each is against HSE06. The overlap is 1 − Σ|s − s′|/Σ(|s| + |s′|) over all atoms, and is 1 where their spins are the same. The counts and the mean are over the shells above that have a principal value of 5 MHz or more in HSE06, and the mean is of the changes' sizes, in the principal value whose axis lies nearest to that of HSE06's largest. DD-PBE0 has nearly HSE06's share of exact exchange in this host, so their agreement is little test.", "DD-PBE0": {"overlap_of_the_atoms'_spins": 0.98, "shells_with_the_same_sign_of_a": "8 of 8", "same_strongest_shell": true, "mean_change_in_the_largest_principal_value_percent": 4}, "r²SCAN": {"overlap_of_the_atoms'_spins": 0.95, "shells_with_the_same_sign_of_a": "8 of 8", "same_strongest_shell": true, "mean_change_in_the_largest_principal_value_percent": 19}, "PBEsol": {"overlap_of_the_atoms'_spins": 0.87, "shells_with_the_same_sign_of_a": "8 of 8", "same_strongest_shell": true, "mean_change_in_the_largest_principal_value_percent": 28}}, "host_crystal": {"space_group": "Pc", "primitive_cell_Å": ["0.0000 5.0511 0.0000", "-0.0077 0.0000 5.0781", "5.2654 0.0000 -0.0080"], "supercell_matrix": [[-2, 1, -1], [1, -2, -1], [-1, -2, 1]], "nearest_image_Å": 12.5}, "run_times": ["a rough start in PBEsol or PBEsol+U, an HSE06 relaxation, and the couplings in HSE06 and then in the three other methods, in VASP (144 atoms): 12,806 s on 16 vCPUs (AMD EPYC)."]}